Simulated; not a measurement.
{"formula": "La2Mo2C3", "space_group": "C2/m", "property": "optical response and colour of a metal", "method": {"name": "r²SCAN", "program": "dft", "known_error": "In our tests on 21 metals, its reflectance near 633 nm missed the measured one by 4 percentage points in the median, but by 19 to 28 in copper, TiN and AuAl₂, and in an earlier test by 38 in VN."}, "notes": ["The spectrum is that of independent particles, without local fields or spin–orbit coupling. The free electrons' damping isn't calculated, but taken as 0.1 eV. The transitions between bands are smeared by 0.1 eV, and their lifetimes, which would smooth peaks and dips, are left out.", "A reflectance is a flat surface's at normal incidence, and the colour is that of its mirror reflection in daylight. They and ε are means over polarisations. The film is free-standing and has that mean ε, and the sunlight is AM1.5G. The sphere is far smaller than the wavelength, and a value for a range is a mean over photon energy. The dip is the lowest clear local minimum from 390 to 750 nm, and its place is only rough.", "r²SCAN misplaces the f levels of La, so the transitions from or to them are unreliable.", "The lowest plasmon is taken as the first energy at which ε₁ rises through zero with an ε₂ under 2, or under 5 if that zero is sharp. The strongest peak of energy loss can lie far higher. Over 8 eV ε₁ often grazes zero, so the plasmon can be many eV wide, and another zero could have counted. Its energy hasn't been tested against measurement."], "values": {"unscreened_plasma_energy_of_free_electrons_eV": 2.83, "least_unscreened_plasma_energy_over_polarisations_eV": 2.21, "polarisation_of_plasmon_and_onset": "in the direction in which the crystal conducts best", "lowest_plasmon_eV": 14.81, "interband_onset_eV": null, "reflectance_percent": {"450 nm": 41, "550 nm": 45, "633 nm": 50, "650 nm": 51}, "permittivity_at_633_nm": {"ε1": -0.69, "ε2": 15}, "dip_in_reflectance": {"wavelength_nm": 480, "reflectance_percent": 39}, "interband_ε2": {"0.5 eV": 54, "0.75 eV": 41, "1 eV": 29, "1.25 eV": 29, "1.5 eV": 23, "2 eV": 15, "3 eV": 12, "5 eV": 10}, "plasmonic_quality_−ε1/ε2_at_633_nm": 0.04, "colour_CIELAB": {"L*": 73, "a*": 4, "b*": 6, "C*": 7}, "sunlight_absorbed_by_an_opaque_piece_percent": 48, "daylight_through_a_10_nm_film_percent": 34, "width_of_hyperbolic_range_eV": 0.0, "absorption_of_a_small_sphere_in_water_um2_per_um3": {"400 to 700 nm": 17, "700 to 1350 nm": 5.5}, "mean_interband_ε2_from_800_to_2500_nm": 34}, "structure": {"cell": {"a": 12.46, "b": 3.478, "c": 6.006, "beta": 117.24}, "sites": [["La", "4i", 0.397, 0, 0.1951], ["Mo", "4i", 0.1625, 0, 0.3183], ["C", "2a", 0, 0, 0], ["C", "4i", 0.2527, 0, 0.7196]], "relaxed_in": "r²SCAN", "starting_structure": "a calculated one, made by putting other elements into a structure from the Materials Project or the Crystallography Open Database and relaxing it with the learned potential PET-OMat"}, "ground_state": {"method": "r²SCAN", "program": "dft", "energy_above_hull_meV_per_atom": 22, "magnetic_order": "none"}, "notes_on_the_results": {"notes": ["The free electrons' plasma energy is 2.83 eV (3.3 at 49° from a, 2.8 along b and 2.2 at 22° from c). The plasmon is given for light polarised in the direction in which the crystal conducts best. That polarisation's ε₁ first rises through zero at 2.46 eV, but with an ε₂ of 12 that is too damped to count as a plasmon. The lowest zero that is sharp, or has little loss, is the plasmon at 14.81 eV.", "For light polarised in the direction in which the crystal conducts best, the ε₂ of the transitions between bands is already over 1 at 0.3 eV, the lowest energy that is looked at, so no onset is given. A clear window, in which it stays under 1 just above the plasmon, is looked for only where the plasmon lies under 5 eV.", "At 633 nm, by axis, ε is −3.4 + 19i at 42° from a, −0.34 + 15i along b and 1.7 + 12i at 15° from c. Depending on the polarisation, the reflectance runs from 43 to 56%, a contrast of 13 points.", "The absorption of a small sphere of it in water has no strong, clear peak between 0.5 and 5 eV, but rises to 41 μm² per μm³ by 5 eV. The sphere's plasmon needs ε₁ near −3.5 and a small ε₂.", "From 4.84 eV to 8 eV, the highest that is looked at, ε₁ is negative for one polarisation and positive for another, and that is the widest of several such stretches. But to count as hyperbolic it has to be larger in size than ε₂ in both, and no such range is 0.05 eV wide. Within that stretch it comes nearest at 6.76 eV, where ε is −2.6 + 6.4i at 54° from c and 2.5 + 6.9i at 27° from a.", "The remaining notes are on the crystal's structure and ground state.", "The crystal lies 22 meV per atom above another structure of this formula, one built by analogy with a form of Pr₂Mo₂C₃, in space group P2_1/c."]}, "run_times": {"this_property": ["r²SCAN single point with independent-particle optics (7 atoms, 512 k-points, 256-point k-mesh for the optics, 101 bands, k·p interpolation between the k-points): 95 s on 4 vCPUs (AMD EPYC)."]}}